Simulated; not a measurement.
{"formula": "Bi6O5F8", "space_group": "P1", "property": "band gap", "method": {"name": "HSE06, without phonons or spin–orbit coupling, but for the values that name the coupling", "program": "dft", "known_error": "In our tests on 56 compounds of Tl, Pb or Bi, HSE06 without spin–orbit coupling missed the measured gap by 0.5 eV on average, and was usually too wide."}, "notes": ["The change that spin–orbit coupling makes to the gap is from HSE06 made self-consistent with it.", "In our tests on 16 gaps under 4 eV, HSE06 with the coupling was 0.2 eV narrower than measured on average, and it can be 1 eV narrower in an ionic crystal.", "Coordinates of k are in the reciprocal axes of the conventional cell."], "caution": "The crystal's structure or ground state is in some doubt; see the notes after the results.", "values": {"band_gap_eV": 4.16, "gap_type": "indirect", "valence_top_at": "Γ", "conduction_bottom_at": "zone-boundary point k = (0, 0.5, 0)", "least_direct_gap_eV": 4.24, "least_direct_gap_at": "zone-boundary point k = (0, 0.5, 0)", "band_gap_with_spin_orbit_eV": 3.61, "least_direct_gap_with_spin_orbit_eV": 3.69}, "structure": {"cell": {"a": 3.994, "b": 5.836, "c": 12.158, "alpha": 90.25, "beta": 89.66, "gamma": 89.68}, "sites": [["Bi", "1a", 0, 0, 0], ["Bi", "1a", 0.005, 0.0156, 0.6787], ["Bi", "1a", 0.0687, 0.0178, 0.369], ["Bi", "1a", 0.4905, 0.4674, 0.1795], ["Bi", "1a", 0.4977, 0.4276, 0.8452], ["Bi", "1a", 0.5098, 0.4491, 0.5134], ["O", "1a", 0.4715, 0.2861, 0.3489], ["O", "1a", 0.4935, 0.2109, 0.0037], ["O", "1a", 0.4982, 0.2113, 0.6911], ["O", "1a", 0.9868, 0.2353, 0.5282], ["O", "1a", 0.9977, 0.2175, 0.8424], ["F", "1a", 0.0022, 0.7349, 0.8573], ["F", "1a", 0.4523, 0.9198, 0.4918], ["F", "1a", 0.4841, 0.8064, 0.2755], ["F", "1a", 0.4941, 0.7233, 0.0201], ["F", "1a", 0.5174, 0.703, 0.6895], ["F", "1a", 0.9758, 0.638, 0.4332], ["F", "1a", 0.9923, 0.6485, 0.1603], ["F", "1a", 0.9999, 0.1963, 0.1788]], "relaxed_in": "r²SCAN", "starting_structure": "a calculated one from the Alexandria database"}, "ground_state": {"method": "r²SCAN", "program": "dft", "energy_above_hull_meV_per_atom": 44, "band_gap_eV": 3.43, "band_gap_with_spin_orbit_eV": 2.9, "magnetic_order": "none"}, "notes_on_the_results": {"notes": ["The remaining notes are on the crystal's structure and ground state.", "Another structure of this formula, one from the Materials Project in space group P2_1/c, lies 10 meV per atom below the crystal."]}, "run_times": {"this_property": ["HSE06 single point with band energies, 2 runs (19 atoms): 30 s (18 k-points, bands at 3 k-points) and 83 s (24 k-points, bands at 5 k-points) on 16 vCPUs (Intel Xeon).", "HSE06+SOC single point with band energies (19 atoms, 18 k-points, bands at 3 k-points): 4.0 min on 32 vCPUs (Intel Xeon).", "Together these used 2.7 vCPU-hours."]}}